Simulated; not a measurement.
{"formula": "Fe6NiGa2", "space_group": "Immm", "property": "relaxed structure and formation energy", "method": {"name": "r²SCAN", "program": "dft", "known_error": "On magnetic metals in our tests, it missed measured formation enthalpies by 0.08 eV per atom and volumes by 2% on average. Its competing phases and elements may have used any of our builds. Put on one zero, their energies agreed within 0.13 meV per atom in nine of ten, but about one magnetic run in fifty ended in another state."}, "notes": ["A learned potential took the relaxation's first steps, and DFT finished it. No distortion of lower symmetry was looked for, except any that an order of spins or orbitals brings, so the crystal may be unstable against one.", "The hull is built from a list of measured and predicted phases of these elements, in the same method. Most of those were relaxed by a learned potential and then loosely by DFT, which in a few left the potential's cell as it was.", "In our tests the cohesive energies of 22 transition metals missed by 0.4 eV per atom on average, and a compound carries its elements' errors in proportion.", "The states at the Fermi level are averaged over about 0.1 eV.", "A label such as Fe1 counts that element's sites, in the structure's order.", "The formation energy is relative to ferromagnetic bcc Fe, ferromagnetic fcc Ni and α-Ga.", "Our list of phases has no other structure of this formula, so none was compared.", "r²SCAN puts the magnetic metals Cr, Fe and Co too low in energy beside many of their compounds, so one that has been made can seem unstable, most of all where that element is among its competing phases. In our tests, the formation energies of CoSb, Co₂P, Zr₂Co, HfCo₂, FeGe, FeSi and Cr₃Si lay about 0.1 to 0.2 eV per atom above measured ones, but those of Pt's alloys with Cr or Fe (CrPt₃, FePt, FePt₃ and Fe₃Pt) lay about as far below.", "r²SCAN can give a metal moments that are too large, or that the real one lacks, and can choose the wrong order."], "values": {"formation_energy_eV_per_atom": -0.058, "energy_above_hull_meV_per_atom": 94, "cohesive_energy_eV_per_atom": 4.32, "band_gap_eV": 0.0, "states_at_fermi_level_per_eV_per_atom": 0.62, "unenhanced_sommerfeld_coefficient_mJ_per_K2_per_mol_of_atoms": 1.47, "density_g_per_cm3": 8.1, "volume_Å3_per_atom": 12.14, "magnetic_order": "ferromagnetic", "kind_of_order_is_decided_in_this_method": true, "net_moment_μB_per_formula_unit": 16.5, "dimensions_of_bonding": 3, "is_polar": false, "nearest_neighbours_Å": {"Fe–Fe": 2.43, "Fe–Ni": 2.5, "Fe–Ga": 2.55}, "neighbours": {"Fe1": "7 Fe (4 at 2.43, 1 at 2.74 and 2 at 2.87 Å), 4 Ga at 2.56 Å and 1 Ni at 2.76 Å", "Fe2": "8 Fe (4 at 2.43 to 2.54 and 4 at 2.87 to 2.92 Å), 2 Ni at 2.50 Å and 3 Ga (2 at 2.55 and 1 at 2.69 Å)", "Ni": "10 Fe (8 at 2.50 and 2 at 2.76 Å) and 2 Ni at 2.87 Å", "Ga": "10 Fe (4 at 2.55, 4 at 2.56 and 2 at 2.69 Å) and 2 Ga at 2.87 Å"}, "shortest_distances_of_other_pairs_Å": {"Ni–Ga": 2.99}, "lowest_mixture_of_other_formulas": [{"formula": "Fe5Ga", "space_group": "C2/m", "share_of_atoms": 0.489, "formation_energy_eV_per_atom": -0.09, "structure_is_by_analogy": true}, {"formula": "Fe15Ni", "space_group": "Pm-3m", "share_of_atoms": 0.277, "formation_energy_eV_per_atom": -0.029, "structure_is_by_analogy": true}, {"formula": "Ni2Ga3", "space_group": "P-3m1", "share_of_atoms": 0.235, "formation_energy_eV_per_atom": -0.426, "structure_is_from": "the Materials Project"}], "energy_above_that_mixture_meV_per_atom": 94}, "structure": {"cell": {"a": 2.865, "b": 8.264, "c": 9.229}, "sites": [["Fe", "4g", 0, 0.3342, 0], ["Fe", "8l", 0, 0.325, 0.342], ["Ni", "2a", 0, 0, 0], ["Ga", "4i", 0, 0, 0.3239]], "relaxed_in": "r²SCAN", "before_relaxation": {"source": "a calculated one from the Alexandria database", "space_group": "Immm", "cell": {"a": 2.987, "b": 8.1, "c": 8.999}, "sites": [["Fe", "4g", 0, 0.3332, 0], ["Fe", "8l", 0, 0.3265, 0.3397], ["Ni", "2a", 0, 0, 0], ["Ga", "4i", 0, 0, 0.3248]]}}, "run_times": {"relaxation_and_ground_state": ["The learned potential PET-OMat, first guess at the structure, which DFT may not use (9 atoms): 13 s on 4 vCPUs (AMD EPYC).", "r²SCAN single point, 2 runs (9 atoms): 17 s (81 k-points, spin-polarised) and 19 s (576 k-points, light settings) on 4 vCPUs (Intel Xeon).", "r²SCAN single point, 23 runs (spin-polarised): from 5 s (9 atoms, 576 k-points, light settings) to 32 s (18 atoms, 288 k-points, light settings) on 16 vCPUs, summing to 5.6 min.", "r²SCAN relaxation, 5 runs (spin-polarised): from 14 s (18 atoms, 192 k-points, 4 steps) to 29 s (18 atoms, 180 k-points, 6 steps) on 16 vCPUs (AMD EPYC), summing to 1.7 min.", "r²SCAN single point (9 atoms, 576 k-points, spin-polarised, light settings): 81 s on 16 vCPUs (AMD EPYC).", "r²SCAN single point with band energies (9 atoms, 864 k-points, bands at 378 k-points, spin-polarised): 23 s on 16 vCPUs (AMD EPYC).", "Together these used 2.5 vCPU-hours."]}}